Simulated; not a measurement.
{"property": "adsorption energy", "adsorbate": "SiH3(NiPr2)", "adsorbate_name": "(diisopropylamino)silane", "adsorbate_formula": "C6H17NSi", "surface": "bare Pd(111)", "series": ["Adsorption of the monoaminosilanes on bare Pd(111), changing the amino group", "Adsorption of SiH3(NiPr2) on the close-packed faces of bare metals, changing the metal"], "definition": "The energy of the slab with one adsorbate, less those of the relaxed clean slab and the free adsorbate, so that a negative one means binding. It has no zero-point, thermal or spin–orbit term.", "method": "Plane-wave PAW DFT, with a dipole correction and Gaussian smearing of 0.2 eV, extrapolated to none. r²SCAN+rVV10 relaxed the slabs at a cutoff of 570 eV with a shifted 2×2 mesh, and their energies are single points with a shifted 3×3 mesh. rev-vdW-DF2 and vdW-DF2 each relaxed the lowest structure and its references again, with no search of its own (so a looser form may be lower in it) and with the slab scaled to its own lattice, at 510 eV (570 for vdW-DF2). The free adsorbate is in a box, at Γ with 0.01 eV of smearing, relaxed from a conformer that the learned potential OrbMol chose. The DFT code's cutoffs are the middle of a smooth edge, and its single points have its search for lower electronic states. The slab's runs have no spin, though r²SCAN+rVV10 would lower the clean one's free energy at this smearing by 0.43 eV by making it magnetic, which is probably an artefact.", "slab": "The slab was cut from the bulk crystal, with 4 atomic layers. The lowest 2 are held at the bulk's places. Its cell has 64 Pd, and one adsorbate on one side, which is 0.95 per nm².", "search": "The learned potential PET-MAD with D3 and another learned potential proposed poses from 240 starts and 48 further moves. DFT took a few steps in 10 trials, and went on to relax 6. The search was for the whole molecule, and didn't look for its reactions, whose products may lie much lower. Starts were put in contact, so a barrier may lie between the gas and a structure here.", "known_errors": "Against 16 measured energies of NH₃ and small organic molecules on Cu, Ag, Au and Pt, r²SCAN+rVV10 failed our check. It missed them by 0.22 eV on average (31% of their mean), always binding too strongly, and changes between like cases by 0.22 eV (42%). The other methods' errors in the energies were 11% in rev-vdW-DF2, 34% in vdW-DF2 and 55% in RPBE (4 cases). None of those adsorbates had Si. Against the RPA on its own structures, on Cu, Ru, Mo and TiN, r²SCAN+rVV10 bound molecules more strongly by 0.42 eV on average (44%, in 38 cases), and atoms and radicals by 0.45 eV (12%, in 17). rev-vdW-DF2 did so by 21% and 13%. In 70 random cases, two searches that were at least as thorough as this one differed by over 0.05 eV in five (by up to 1.2 eV, or about 50%), and in a sixth only one of them found a minimum with the molecule whole. So a lower structure is missed in a few per cent or more. In 25 cases, 1.3 to 2 times the area moved the energy by 0.02 eV on average (1%), and 0.19 at most. On ten metallic faces two more held layers moved CO's and O's energies by 0.06 eV on average (2%), and by 0.13 at most.", "adsorption_energy_eV": {"r²SCAN+rVV10": -1.14, "rev-vdW-DF2": -0.85, "vdW-DF2": -0.69}, "agreement": "The 3 functionals agree on the sign. They span 0.45 eV, or 39% of r²SCAN+rVV10's value.", "lower_product_from_another_start": {"about": "So in r²SCAN+rVV10 the whole adsorbate is at best metastable. The barrier to this wasn't calculated and may be high, and other products may lie lower.", "binding": "It is split into C6H14NSi (bonded to the surface's Pd) and 3 × H (bonded to the surface's Pd). Within the adsorbate 3 Si–H bonds opened.", "energy_from_the_same_zero_eV": {"r²SCAN+rVV10": -4.84, "rev-vdW-DF2": -4.26, "vdW-DF2": -2.61}}, "log10_of_the_desorption_rate_per_s": {"about": "Only an estimate, which takes the binding energy for the barrier. Its prefactor of 1e16 per second is assumed, and could be off by two or three powers of ten. Each 0.1 eV of error in the energy is about another, and r²SCAN+rVV10 mostly binds too strongly, so the true rate is probably higher, and may lie outside the range. A reaction may come first.", "150 °C": {"r²SCAN+rVV10": 2, "range_over_the_functionals": [2, 8]}, "300 °C": {"r²SCAN+rVV10": 6, "range_over_the_functionals": [6, 10]}}, "in_r²SCAN+rVV10": {"geometry": {"about": "A bond here is a distance within 0.4 Å of the sum of two covalent radii, or 0.3 Å with H, and a partial one within about 0.7 Å.", "binding": "Its H is near enough to the surface's Pd for a long or partial bond.", "bonds_to_the_surface": {"adsorbate H (which had bonds to 1 C) to surface Pd": {"ang": [2.22], "bond_index_ICOBI": [0.04]}}, "height_of_its_lowest_C_over_the_outermost_Pd_ang": 3.06, "its_most_changed_bonds_free_and_adsorbed_ang": {"C–H": [[1.094, 1.111], [1.092, 1.108], [1.092, 1.107], [1.092, 1.104]], "Si–H": [[1.495, 1.484], [1.485, 1.492], [1.484, 1.484]]}, "largest_move_in_the_slab_but_for_H_ang": {"Pd": 0.02}, "shortest_distance_to_its_periodic_images_ang": 5.05}, "parts_of_the_energy_eV": {"straining_the_slab": 0.0, "straining_the_adsorbate": 0.03, "between_its_periodic_images_without_the_slab": -0.01, "joining_the_two_in_those_shapes": -1.16}, "rVV10's_term_within_the_whole_eV": -0.66, "bader_charges_e": {"net_on_the_adsorbate's_atoms": 0.03, "at_its_closest_bonds_before_and_after": {"adsorbate H (which had bonds to 1 C)": [-0.02, -0.03], "surface Pd": [-0.03, -0.03]}}, "dipole_of_the_free_adsorbate_debye": 1.41, "work_function_clean_and_covered_eV": [5.33, 4.91], "d_band_centre_of_the_clean_site_from_the_fermi_level_eV": {"Pd": -1.82}, "structure": {"about": "In Å, from the slab's nearest atom, with z along the outward normal.", "cell_ang": [[11.004, 0.0, 0.0], [-5.502, 9.529, 0.0], [0.0, 0.0, 28.0]], "adsorbate": ["Si -0.51 -0.04 5.86", "H 0.05 1.01 6.76", "H 0.06 -1.36 6.20", "H -1.98 -0.10 6.12", "C -1.31 2.20 3.08", "C -0.06 1.80 3.86", "C 1.22 2.19 3.12", "N -0.07 0.38 4.25", "C 0.01 -0.62 3.18", "C 1.34 -1.37 3.21", "C -1.18 -1.58 3.20", "H -1.38 1.63 2.14", "H -2.22 2.00 3.65", "H -1.29 3.27 2.83", "H -0.06 2.37 4.80", "H 1.31 1.63 2.17", "H 2.11 1.96 3.72", "H 1.22 3.25 2.89", "H -0.04 -0.08 2.22", "H 1.46 -1.92 4.14", "H 2.18 -0.68 3.09", "H 1.38 -2.10 2.38", "H -2.12 -1.04 3.11", "H -1.10 -2.29 2.37", "H -1.20 -2.18 4.12"], "nearest_atoms_of_the_slab": ["Pd 0.00 0.00 0.00", "Pd -1.38 2.39 0.03", "Pd 1.39 2.39 0.03", "Pd -1.38 -2.39 0.03", "Pd 1.38 -2.39 0.03", "Pd -2.76 0.00 0.02", "Pd 2.76 0.00 0.02", "Pd 0.00 4.77 0.02", "Pd -2.75 4.77 0.03", "Pd -4.13 2.38 0.02", "Pd 0.00 -4.77 0.03", "Pd 2.75 4.77 0.03", "Pd 4.13 2.38 0.02", "Pd 4.13 -2.38 0.03", "Pd -4.13 -2.38 0.02"]}}, "as_the_other_functionals_relaxed_it": {"rev-vdW-DF2": {"lattice_longer_by_percent": 0.6, "distance_from_its_H_to_Pd_ang": 2.32}, "vdW-DF2": {"lattice_longer_by_percent": 5.1, "binding": "No atom of it is within bonding distance of the surface, and it has no ordinary hydrogen bond.", "distance_from_its_H_to_Pd_ang": 2.62}}, "orbital_levels_from_the_vacuum_eV": {"about": "An empty level within 1.2 eV of the vacuum is left out.", "r²SCAN+rVV10": {"free_adsorbate": {"highest_filled": -5.15}}}, "runs_below": "They are those on the slab with its adsorbate, and any that ran out of memory. The references' had like inputs, and are left out with their warnings. The first steps were stopped after six on purpose, which the DFT code can call a failure.", "run_times": ["relaxations with a learned potential, and not DFT (89 atoms): 42 s on one shared H100.", "search for poses with the learned potential PET-MAD-S 1.6.0 and D3 (89 atoms): 1,456 s on 16 vCPUs (AMD EPYC).", "r²SCAN+rVV10 first steps from several poses in the DFT code, 3 runs (89 atoms): 975 to 3,608 s each on 8 vCPUs (AMD EPYC, Intel Xeon).", "r²SCAN+rVV10 relaxation, 6 runs (89 atoms): 85 to 2,962 s each on 8 vCPUs (AMD EPYC, Intel Xeon).", "r²SCAN+rVV10 single point, 2 runs (89 atoms): 328 to 748 s each on 8 vCPUs (AMD EPYC).", "rev-vdW-DF2 relaxation, 2 runs (89 atoms): 390 to 457 s each on 8 vCPUs (AMD EPYC, Intel Xeon).", "rev-vdW-DF2 single point, 2 runs (89 atoms): 157 to 250 s each on 8 vCPUs (AMD EPYC, Intel Xeon).", "vdW-DF2 relaxation, 2 runs (89 atoms): 532 to 603 s each on 8 vCPUs (Intel Xeon).", "vdW-DF2 single point, 2 runs (89 atoms): 80 to 108 s each on 16 vCPUs (AMD EPYC)."]}